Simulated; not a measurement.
{"formula": "La3Ru2Cu2Ge4", "space_group": "Immm", "property": "electric field gradients and quadrupole couplings", "method": {"name": "r²SCAN", "program": "dft", "known_error": "In our tests on 74 crystals, 83 quadrupole couplings of various elements lay typically 10% from the measured ones, and within 25% four times in five, though small ones can be far off."}, "notes": ["The gradients are for atoms at rest. Vzz is the tensor's principal value of largest size. A coupling is the size of eQVzz/h, for the isotope's tabulated quadrupole moment Q (Stone, IAEA, INDC(NDS)-0833, 2021). A site's number counts its element's sites in the structure's order."], "caution": "Some of these results are doubtful; see the notes after them.", "structure": {"cell": {"a": 4.284, "b": 4.348, "c": 24.224}, "sites": [["La", "2a", 0, 0, 0], ["La", "4j", 0.5, 0, 0.1523], ["Ru", "4i", 0, 0, 0.2487], ["Cu", "4j", 0.5, 0, 0.4022], ["Ge", "4i", 0, 0, 0.4476], ["Ge", "4j", 0.5, 0, 0.2998]], "relaxed_in": "r²SCAN", "starting_structure": "a calculated one from the Open Quantum Materials Database"}, "values": {"sites": {"La1": {"Vzz_1e21_V_per_m2": 2.73, "asymmetry": 0.4, "isotope": "139La", "quadrupole_coupling_size_MHz": 13.6, "highest_NQR_line_MHz": 2.86}, "La2": {"Vzz_1e21_V_per_m2": -8.29, "asymmetry": 0.93, "isotope": "139La", "quadrupole_coupling_size_MHz": 41.3, "highest_NQR_line_MHz": 8.02}, "Ru": {"Vzz_1e21_V_per_m2": 7.28, "asymmetry": 0.07, "isotope": "101Ru", "quadrupole_coupling_size_MHz": 81.0, "highest_NQR_line_MHz": 24.3}, "Cu": {"Vzz_1e21_V_per_m2": 6.21, "asymmetry": 0.31, "Vzz_axis": "along b", "isotope": "63Cu", "quadrupole_coupling_size_MHz": 33.0, "highest_NQR_line_MHz": 16.8}, "Ge1": {"Vzz_1e21_V_per_m2": 8.59, "asymmetry": 0.04, "isotope": "73Ge", "quadrupole_coupling_size_MHz": 40.7, "highest_NQR_line_MHz": 6.79}, "Ge2": {"Vzz_1e21_V_per_m2": 0.49, "asymmetry": 0.47, "isotope": "73Ge", "quadrupole_coupling_size_MHz": 2.31, "highest_NQR_line_MHz": 0.377}}}, "ground_state": {"method": "r²SCAN", "program": "dft", "energy_above_hull_meV_per_atom": 14, "magnetic_order": "none"}, "notes_on_the_results": {"notes": ["By Löwdin's projections, Cu's d orbitals hold 9.70 electrons, and dxy + dx²−y² − (dxz + dyz)/2 − dz² is −0.04, with z along the axis of Vzz. These counts move charge from anions to cations, so they compare only between sites with like neighbours, and to about 0.03 electron. A positive imbalance makes Vzz more positive, but uneven p orbitals, which aren't counted, often outweigh it.", "At La1, La2, Ru, Ge1 and Ge2, a coarser mesh of k-points may change the gradient by up to a quarter, or by 0.04 × 10²¹ V/m² where it is small.", "Where the asymmetry is near 1, Vzz's sign and axis say little."]}, "run_times": {"this_property": ["r²SCAN single point with electric field gradients (11 atoms, 880 k-points): 24 s on 16 vCPUs (AMD EPYC).", "r²SCAN single point with electric field gradients (11 atoms, 400 k-points): 47 s on 4 vCPUs (AMD EPYC).", "r²SCAN single point (11 atoms, 400 k-points): 64 s on 4 vCPUs (AMD EPYC).", "Together these used 14 vCPU-minutes."]}}